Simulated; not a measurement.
{"formula": "Rb3LaNp2O9", "space_group": "P-3m1", "property": "relaxed structure and formation energy", "method": {"name": "r²SCAN", "program": "dft", "known_error": "On compounds of Pa to Cm in our tests, with or without rVV10, it missed over 50 measured formation enthalpies by 0.07 to 0.08 eV per atom and 147 volumes by 2.2% on average."}, "notes": ["A learned potential took the relaxation's first steps, and DFT finished it. No distortion of lower symmetry was looked for, except any that an order of spins or orbitals brings, so the crystal may be unstable against one.", "The values with spin–orbit coupling rest on a further run, with no atom moved and the spins started along c. All the others leave it out. With Pa to Cm we haven't tested the coupling's effect on the formation energy against measurement, and it can differ much between functionals and between programs.", "The hull is built from a list of measured and predicted phases of these elements, in the same method. Most of those were relaxed by a learned potential and then loosely by DFT, which in a few left the potential's cell as it was.", "In our tests the cohesive energies of Th to Cm missed by up to 1 eV per atom.", "A label such as Rb1 counts that element's sites, in the structure's order.", "The formation energy is relative to bcc Rb, double hcp La, α-Np and O₂ molecules.", "Our list of phases has no other structure of this formula, so none was compared.", "A partly filled 5f shell has several states in r²SCAN, and a calculation can end in one that is up to 0.1 eV per atom above the lowest, with another gap and another ranking of the magnetic orders.", "The moments on neptunium are the spins alone, without the orbital moment, which opposes the spin and is usually as large or larger. The real moments on neptunium, and their order, may be quite different, or they may vanish.", "Neptunium has no stable isotope, so this crystal is radioactive.", "With spin–orbit coupling a gap in r²SCAN is usually too narrow, so it needn't be nearer the real one than the gap without.", "r²SCAN can choose the wrong magnetic order, or give one to a crystal that really has none."], "structure": {"cell": {"a": 6.183, "c": 7.593}, "sites": [["Rb", "1a", 0, 0, 0], ["Rb", "2d", "1/3", "2/3", 0.3355], ["La", "1b", 0, 0, 0.5], ["Np", "2d", "1/3", "2/3", 0.841], ["O", "3e", 0.5, 0, 0], ["O", "6i", 0.1804, 0.8196, 0.6875]], "relaxed_in": "r²SCAN", "before_relaxation": {"source": "a calculated one from the Alexandria database", "space_group": "P-3m1", "cell": {"a": 6.232, "c": 7.65}, "sites": [["Rb", "1a", 0, 0, 0], ["Rb", "2d", "1/3", "2/3", 0.3351], ["La", "1b", 0, 0, 0.5], ["Np", "2d", "1/3", "2/3", 0.8406], ["O", "3e", 0.5, 0, 0], ["O", "6i", 0.1802, 0.8198, 0.6869]]}}, "values": {"formation_energy_eV_per_atom": -2.933, "energy_above_hull_meV_per_atom": 22, "cohesive_energy_eV_per_atom": 5.63, "band_gap_eV": 2.02, "gap_is_direct": true, "least_direct_gap_eV": 2.02, "density_g_per_cm3": 6.69, "volume_Å3_per_atom": 16.76, "magnetic_order": "antiferromagnetic", "kind_of_order_is_decided_in_this_method": true, "net_moment_μB_per_formula_unit": 0.0, "formation_energy_with_spin_orbit_eV_per_atom": -2.968, "band_gap_with_spin_orbit_eV": 1.72, "dimensions_of_bonding": 3, "is_polar": false, "nearest_neighbours_Å": {"Np–O": 2.01, "La–O": 2.4, "Rb–O": 3.06}, "neighbours": {"Rb1": "12 O (6 at 3.06 and 6 at 3.09 Å) [RbO₁₂ cuboctahedron]", "Rb2": "12 O (6 at 3.10, 3 at 3.11 and 3 at 3.13 Å) [RbO₁₂ cuboctahedron]", "La": "6 O at 2.40 Å [LaO₆ octahedron]", "Np": "6 O (3 at 2.01 and 3 at 2.15 Å) [NpO₆ octahedron]", "O1": "2 Np at 2.15 Å (180° apart) and 4 Rb (2 at 3.09 and 2 at 3.11 Å)", "O2": "1 Np at 2.01 Å, 1 La at 2.40 Å and 4 Rb (1 at 3.06, 2 at 3.10 and 1 at 3.13 Å)"}, "shortest_distances_of_other_pairs_Å": {"Rb–Np": 3.75, "Rb–La": 3.78}, "lowest_mixture_of_other_formulas": [{"formula": "Rb2NpO4", "space_group": "I4/mmm", "share_of_atoms": 0.7, "formation_energy_eV_per_atom": -2.708, "structure_is_from": "the Materials Project"}, {"formula": "La2NpO6", "space_group": "Cc", "share_of_atoms": 0.3, "formation_energy_eV_per_atom": -3.532, "structure_is_by_analogy": true}], "energy_above_that_mixture_meV_per_atom": 22}, "notes_on_the_results": {"notes": ["Through its 6 O, La shares corners with 6 Np. Through its 6 O, Np shares corners with 3 La and 3 Np (Np–O–Np 180°). That count leaves out Rb.", "The band gap is direct, at Γ. The valence bands are as high at K, to within 0.01 eV. r²SCAN puts the filled 5f levels of neptunium too high and the empty ones too low, so the real gap may be much wider than r²SCAN's, as it was by 1.5 to 2 eV in our tests of three dioxides."]}, "run_times": {"relaxation_and_ground_state": ["The learned potential PET-OMat, first guess at the structure, which DFT may not use (15 atoms): 8 s on 4 vCPUs (AMD EPYC).", "r²SCAN single point, 9 runs: from 6 s (15 atoms, 36 k-points, light settings) to 59 s (15 atoms, 144 k-points, spin-polarised) on 4 vCPUs, summing to 3.6 min.", "r²SCAN single point, 12 runs (spin-polarised): from 10 s to 78 s (both of those: 30 atoms, 18 k-points, light settings) on 16 vCPUs, summing to 6.0 min.", "r²SCAN relaxation (15 atoms, 36 k-points, spin-polarised, 6 steps): 32 s on 16 vCPUs (Intel Xeon).", "r²SCAN single point with band energies, 2 runs (15 atoms, 144 k-points, spin-polarised): 16 s (bands at 11 k-points) and 54 s (bands at 39 k-points) on 16 vCPUs.", "r²SCAN single point with band energies (15 atoms, 36 k-points, bands at 8 k-points, spin-polarised): 58 s on 4 vCPUs (Intel Xeon).", "r²SCAN+SOC single point with band energies, 2 runs (15 atoms, 36 k-points): 42 s (bands at 8 k-points) and 6.2 min (with a search for the band edges over many further k-points) on 16 vCPUs.", "Together these used 4.2 vCPU-hours."]}}